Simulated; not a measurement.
{"formula": "KLi2ScCl6", "space_group": "R3", "property": "effective masses", "method": {"name": "r²SCAN without spin–orbit coupling or phonons, as the bare bands' conductivity masses, averaged over each edge's carriers at 300 K", "program": "The DFT code and BoltzTraP2 26.3.1"}, "notes": ["A carrier's mass is the harmonic mean over directions.", "The distance to the next band is the least at one k-point, among the states within 0.1 eV of the edge.", "Coordinates of k are in the reciprocal axes of the conventional cell.", "The remaining notes are on the crystal's structure and ground state.", "The gap of a halide in r²SCAN is typically 25 to 35% too narrow, by our tests."], "caution": "Some of these results are doubtful; see the notes after them.", "values": {"electron_mass_mₑ": 24, "electron_masses_by_direction_mₑ": {"in the ab plane": 36, "along c": 15}, "electron_density_of_states_mass_mₑ": 28, "effective_density_of_conduction_states_at_300_K_per_cm3": 3.7e+21, "conduction_bottom_at": "zone-boundary point k = (0.5, 0, 0.5)", "distance_to_the_next_conduction_band_eV": 0.01, "hole_mass_mₑ": 9.7, "hole_masses_by_direction_mₑ": {"in the ab plane": 8.8, "along c": 12}, "hole_density_of_states_mass_mₑ": 21, "effective_density_of_valence_states_at_300_K_per_cm3": 2.3e+21, "valence_top_at": "near k = (0.4, −0.34, 0.19)", "distance_to_the_next_valence_band_eV": 0.0}, "structure": {"cell": {"a": 6.68, "c": 18.398}, "sites": [["K", "3a", 0, 0, 0], ["Li", "3a", 0, 0, 0.2056], ["Li", "3a", 0, 0, 0.717], ["Sc", "3a", 0, 0, 0.5209], ["Cl", "9b", 0.0063, 0.3486, 0.1179], ["Cl", "9b", 0.0888, 0.7406, 0.2742]], "relaxed_in": "r²SCAN", "starting_structure": "a calculated one from the Alexandria database"}, "ground_state": {"method": "r²SCAN", "program": "dft", "energy_above_hull_meV_per_atom": 36, "magnetic_order": "none"}, "notes_on_the_results": {"notes": ["HSE06 puts the valence top near k = (0.31, −0.2, 0.05), so the holes' masses may differ from these."], "on_the_method": {"known_error": "We have no test on bands as narrow as its electrons' and holes', whose masses depend strongly on the functional, and whose real carriers often hop as small polarons."}}, "run_times": {"this_property": ["r²SCAN single point with band energies, 3 runs (10 atoms, 50 k-points): from 8 s (bands at 1 k-point) to 21 s (bands at 40 k-points) on 4 vCPUs (Intel Xeon), summing to 39 s.", "r²SCAN single point with band energies, 4 runs (10 atoms, 50 k-points): from 12 s (bands at 126 k-points) to 21 s (bands at 320 k-points) on 16 vCPUs (Intel Xeon), summing to 72 s.", "BoltzTraP2, band interpolation and Boltzmann transport (10 atoms, 11 bands, 423 irreducible k-points): 16 s on 4 vCPUs (AMD EPYC).", "Together these used 23 vCPU-minutes."]}}